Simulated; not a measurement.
{"material": "amorphous Si₇₀Ti₂₁Al₉ oxide", "nominal_atomic_percent": {"Al": 3.05, "O": 66.16, "Si": 23.69, "Ti": 7.11}, "how_its_cells_were_made": "The learned potential PET-MAD-S 1.6 cooled 6 melts of about 100 atoms (starting temperature 3700 to 4500 K) at 80 to 98 K/ps, with its pressure corrected to DFT's, to 45% of their starting temperature, and then to 300 K in a few ps. VASP, in r²SCAN+rVV10 without spin, then relaxed each glass's atoms and volume at 0 K. Springs kept the hot anions from pairing. So fast a quench leaves more disorder than a real glass has, and the composition may really crystallise or unmix.", "cell": "Number 4 of 6. One cell's values scatter about the glass's.", "atoms_in_the_cell": {"Al": 2, "O": 67, "Si": 24, "Ti": 8}, "structure": {"method": "A learned potential's quench, last relaxed in r²SCAN+rVV10 by our DFT code.", "cubic_cell_side_angstrom": 11.374, "positions_angstrom": {"Al": [[6.62, 5.48, 10.58], [10.28, 1.25, 2.03]], "O": [[7.1, 3.68, 7.89], [11.3, 1.84, 7.95], [5.21, 8.58, 2.8], [10.38, 0.55, 0.5], [6.18, 5.93, 3.51], [10.78, 9.53, 10.81], [3.7, 8.27, 9.01], [4.35, 1.75, 2.33], [2.42, 11.32, 6.85], [9.21, 2.88, 9.26], [0.98, 7.82, 5.67], [3.99, 1.23, 5.4], [6.45, 1.74, 0.72], [5.85, 9.68, 9.44], [10.46, 4.99, 1.47], [0.54, 4.5, 8.07], [9.27, 2.65, 1.99], [7.32, 10.1, 2.89], [1.67, 2.93, 6.28], [0.5, 10.15, 4.15], [11.08, 5.56, 5.76], [2.09, 1.46, 0.6], [10.86, 7.06, 7.87], [4.77, 0.31, 7.88], [9.67, 0.22, 9.36], [11.14, 10.64, 6.94], [2.18, 2.36, 8.86], [1.58, 5.17, 1.88], [6.19, 3.54, 2.67], [6.53, 1.05, 9.62], [2.55, 8.58, 3.31], [3.01, 10.78, 9.66], [10.99, 1.19, 5.22], [8.46, 5.06, 2.99], [8.14, 5.29, 9.76], [0.49, 1.6, 2.75], [10.65, 3.77, 3.85], [0.14, 7.25, 0.76], [4.65, 3.39, 6.79], [5.67, 8.05, 7.36], [9.51, 0.11, 3.19], [0.75, 0.24, 9.88], [4.32, 4.18, 4.3], [6.89, 1.2, 3.27], [4.26, 7.62, 5.08], [1.99, 5.59, 4.63], [6.9, 5.84, 0.89], [4.29, 1.79, 10.55], [2.59, 11.15, 2.94], [1.32, 9.31, 8.35], [5.85, 6.91, 9.8], [9.98, 9.05, 5.71], [2.31, 2.91, 3.76], [6.68, 8.61, 4.97], [0.81, 9.66, 1.64], [3.76, 6.38, 2.73], [4.64, 10.06, 5.85], [1.9, 8.65, 10.86], [6.55, 1.67, 6.24], [8.2, 11.23, 5.19], [9.39, 4.81, 7.5], [0.02, 6.73, 3.34], [6.02, 3.77, 10.44], [7.2, 10.85, 7.6], [7.77, 7.64, 2.65], [6.73, 4.07, 5.31], [8.97, 1.37, 7.11]], "Si": [[5.91, 4.43, 3.98], [0.63, 6.48, 4.82], [10.7, 11.15, 10.56], [2.53, 9.23, 9.5], [5.34, 8.16, 8.97], [6.06, 11.13, 8.74], [6.75, 8.67, 3.34], [7.36, 6.09, 2.37], [7.93, 0.02, 3.56], [5.33, 8.57, 5.88], [9.66, 4.08, 2.56], [5.95, 2.01, 2.22], [10.81, 5.51, 7.36], [3.96, 7.8, 3.48], [0.22, 6.06, 1.84], [4.01, 0.01, 6.5], [7.69, 0.59, 6.56], [9.74, 1.59, 8.49], [5.88, 2.2, 10.64], [1.1, 2.99, 7.84], [1.62, 9.86, 3.01], [8.43, 4.21, 8.67], [6.28, 3.23, 6.62], [0.53, 8.75, 0.33]], "Ti": [[3.44, 2.92, 5.52], [2.53, 1.46, 2.34], [2.8, 4.95, 3.2], [10.45, 10.76, 5.03], [1.08, 11.19, 8.01], [0.44, 2.52, 4.39], [11.27, 8.58, 6.9], [2.67, 1.17, 10.27]]}}, "density": {"method": "The volume that VASP's r²SCAN+rVV10 gave after the learned potential's quench.", "known_error": "It was 4% from the measured density (root mean square) in 45 oxide glasses and dense films.", "g_per_cm3": 2.46}, "thermal_conductivity": {"method": "Calculated by the harmonic theory of Allen and Feldman, in r²SCAN+rVV10 without spin, by our plane-wave PAW DFT code. That relaxed the cell's atoms again at its volume, to 0.003 eV/Å, and found its force constants by perturbation theory, at 500 eV and Γ. They were interpolated to 4×4×4 wavevectors, with the long-ranged forces of the Born charges. A mode's diffusivity sums its couplings to the others by the heat flux, and we gave that sum's delta function a Gaussian's standard deviation of 1.4 meV, which is four spacings of the lower half of the modes. The modes have Bose–Einstein statistics, and the structure is frozen at every temperature. Anharmonicity, the long free paths of sound waves, any electrons' heat and a film's interfaces are left out.", "known_error": "It usually reads low, and it failed its check on films. For about 55 bulk oxide glasses at room temperature, it gave a median 0.8 of the measured value, and 0.65 to 1.1 for eight in ten. About a quarter of those were measured as diffusivities, which we multiplied by our own heat capacities. For 19 oxide and nitride films the median was 0.8 too, but that range was 0.5 to 1.6, and it predicted the changes between one laboratory's films no better than assuming none. In–Zn and In–Ga–Zn oxides read 0.45 to 0.75, and no oxide of Hf or Zr could be checked. Other temperatures are nearly unchecked, and the cold values can be much lower still, as Si₃N₄'s was at 100 K.", "at_300_k_w_per_m_k": 0.868, "along_x_y_and_z_at_300_k_w_per_m_k": [0.805, 0.952, 0.846], "by_temperature_w_per_m_k": {"100 K": 0.43, "150 K": 0.601, "200 K": 0.72, "250 K": 0.804, "300 K": 0.868, "400 K": 0.953, "500 K": 1.01, "600 K": 1.04}}, "dielectric_response": {"method": "Perturbation theory in r²SCAN+rVV10 by our DFT code, on a shifted 2×2×2 mesh, with the ions' part from the harmonic modes at Γ. One soft mode can dominate that part in a cell.", "known_error": "These weren't themselves checked against measurements. In 356 oxide cells both constants were a median 2% above those of a method in VASP, whose static constant erred by about 25% against measured oxides. That one was 1.6 to 1.8 times too high for five of nine films with much La or Zr, and only 0.4 to 0.6 of the four highest measured constants, those of Nb₂O₅, SrTa₂O₆, LaLuO₃ and a bismuth borate.", "electronic_dielectric_constant": 2.59, "static_dielectric_constant": 5.72, "mean_born_charges_e": {"Al": 2.91, "O": -1.77, "Si": 3.37, "Ti": 3.94}}, "run_times": ["r²SCAN+rVV10 relaxation, perturbation theory with a field and Allen–Feldman sums in our DFT code (101 atoms): 450 s on 16 vCPUs (AMD EPYC)."]}